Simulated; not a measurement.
{"formula": "VW5Al2", "space_group": "P-4m2", "property": "relaxed structure and formation energy", "method": {"name": "r²SCAN", "program": "our DFT code", "known_error": "On alloys and other crystals with few anions or none in our tests, it missed measured formation enthalpies by 0.05 eV per atom and volumes by 1.5% on average. Its competing phases and elements may have used one too. Put on one zero, their energies agreed within 0.13 meV per atom in nine of ten, but about one magnetic run in fifty ended in another state."}, "notes": ["A learned potential took the relaxation's first steps, and DFT finished it. No distortion of lower symmetry was looked for, except any that an order of spins or orbitals brings, so the crystal may be unstable against one.", "The values with spin–orbit coupling rest on a further run, with no atom moved. All the others leave it out. In our tests on six compounds, our DFT code and VASP differed by 0.01 eV per atom on average in the coupling's effect on the formation energy.", "The hull is built from a list of measured and predicted phases of these elements, in the same method. Most of those were relaxed by a learned potential and then loosely by DFT, which in a few left the potential's cell as it was.", "In our tests the cohesive energies of 22 transition metals missed by 0.4 eV per atom on average, and a compound carries its elements' errors in proportion.", "The states at the Fermi level are averaged over about 0.1 eV.", "A label such as W1 counts that element's sites, in the structure's order.", "The formation energy is relative to bcc V, bcc W and fcc Al.", "Our list of phases has no other structure of this formula, so none was compared."], "values": {"formation_energy_eV_per_atom": -0.137, "energy_above_hull_meV_per_atom": 0, "cohesive_energy_eV_per_atom": 6.6, "band_gap_eV": 0.0, "states_at_fermi_level_per_eV_per_atom": 0.32, "unenhanced_sommerfeld_coefficient_mJ_per_K2_per_mol_of_atoms": 0.75, "density_g_per_cm3": 14.12, "volume_Å3_per_atom": 15.06, "magnetic_order": "none", "formation_energy_with_spin_orbit_eV_per_atom": -0.123, "band_gap_with_spin_orbit_eV": 0.0, "states_at_fermi_level_with_spin_orbit_per_eV_per_atom": 0.33, "dimensions_of_bonding": 3, "is_polar": false, "nearest_neighbours_Å": {"V–W": 2.44, "W–W": 2.48, "W–Al": 2.72}, "neighbours": {"V": "10 W (2 at 2.44 and 8 at 3.04 Å, the nearest two 180° apart) and 4 Al at 2.75 Å", "W1": "2 V at 2.44 Å (180° apart), 4 Al at 2.78 Å and 8 W at 3.03 Å", "W2": "8 W (2 at 2.48 to 2.49 and 6 at 2.99 to 3.03 Å), 4 Al (1 at 2.72, 1 at 2.75 and 2 at 2.78 Å) and 2 V at 3.04 Å", "Al": "10 W (2 at 2.72, 2 at 2.75 and 6 at 2.78 Å) and 2 V at 2.75 Å [icosahedron]"}, "lowest_mixture_of_other_formulas": [{"formula": "VW7", "space_group": "P4/mmm", "share_of_atoms": 0.5, "formation_energy_eV_per_atom": -0.056, "structure_is_from": "OQMD"}, {"formula": "VAl3", "space_group": "I4/mmm", "share_of_atoms": 0.25, "formation_energy_eV_per_atom": -0.336, "structure_is_from": "the Materials Project"}, {"formula": "W3Al", "space_group": "Pm-3n", "share_of_atoms": 0.25, "formation_energy_eV_per_atom": -0.082, "structure_is_by_analogy": true}], "energy_above_that_mixture_meV_per_atom": -4}, "structure": {"cell": {"a": 4.97, "c": 4.877}, "sites": [["V", "1a", 0, 0, 0], ["W", "1d", 0, 0, 0.5], ["W", "4k", 0.2495, 0.5, 0.2526], ["Al", "2g", 0, 0.5, 0.7568]], "relaxed_in": "r²SCAN", "before_relaxation": {"source": "a calculated one from the Open Quantum Materials Database", "space_group": "P-4m2", "cell": {"a": 5.003, "c": 4.897}, "sites": [["V", "1a", 0, 0, 0], ["W", "1d", 0, 0, 0.5], ["W", "4k", 0.2497, 0.5, 0.2526], ["Al", "2g", 0, 0.5, 0.7573]]}}, "notes_on_the_results": {"notes": ["The relaxed crystal is itself among the listed phases, one from OQMD.", "No lower state came from starting with parallel or opposed spins."]}, "run_times": {"relaxation_and_ground_state": ["The learned potential PET-OMat, first guess at the structure, which DFT may not use (8 atoms): 7 s on 4 vCPUs (Intel Xeon).", "Our DFT code, r²SCAN single point, 10 runs: from 8 s (8 atoms, 250 k-points, light settings) to 36 s (16 atoms, 128 k-points, spin-polarised, light settings) on 4 vCPUs (AMD EPYC), summing to 3.1 min.", "Our DFT code, r²SCAN single point (16 atoms, 128 k-points, spin-polarised, light settings): 17 s on 16 vCPUs (AMD EPYC).", "Our DFT code, r²SCAN relaxation (8 atoms, 320 k-points, 6 steps): 27 s on 4 vCPUs (AMD EPYC).", "Our DFT code, r²SCAN single point with band energies (8 atoms, 360 k-points, bands at 186 k-points): 25 s on 4 vCPUs (AMD EPYC).", "Our DFT code, r²SCAN single point with density of states (8 atoms, 192 k-points, 1,536-point k-mesh for the density of states): 25 s on 4 vCPUs (AMD EPYC).", "Our DFT code, r²SCAN+SOC single point with density of states (8 atoms, 192 k-points, 1,536-point k-mesh for the density of states): 27 s on 16 vCPUs (AMD EPYC).", "Together these used 30 vCPU-minutes."]}}